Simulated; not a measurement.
{"formula": "Li2Ge4O9", "space_group": "Pca2_1", "property": "spin–orbit splittings at the band edges", "method": {"name": "r²SCAN with spin–orbit coupling", "program": "dft", "known_error": "In our tests on 11 semiconductors with no atom heavier than tellurium, r²SCAN's split-off energies were typically 5% under the measured ones (in Carrier and Wei, arXiv:cond-mat/0403409), while its gaps are usually too narrow, and its spin splittings have had only one test against measurement (Sakano et al., arXiv:1205.3005)."}, "notes": ["The bands, and so the gap, were made self-consistent with spin–orbit coupling, with no atom moved.", "The remaining notes are on the crystal's structure and ground state.", "The gap in r²SCAN is typically 20 to 30% too narrow, by our tests."], "values": {"r²SCAN_gap_without_the_coupling_eV": 3.7, "r²SCAN_gap_with_the_coupling_eV": 3.7, "valence_top_at": "Γ", "conduction_bottom_at": "Γ", "valence_spin_splitting_meV": 0, "valence_spin_splitting_coefficient_α_eV_Å": "under 0.05", "conduction_spin_splitting_meV": 0, "conduction_spin_splitting_coefficient_α_eV_Å": "under 0.05"}, "structure": {"cell": {"a": 15.888, "b": 4.634, "c": 9.321}, "sites": [["Li", "4a", 0.0193, 0.0919, 0], ["Li", "4a", 0.2342, 0.9423, 0.1918], ["Ge", "4a", 0.0942, 0.4754, 0.6705], ["Ge", "4a", 0.0985, 0.4985, 0.2507], ["Ge", "4a", 0.1562, 0.9819, 0.4608], ["Ge", "4a", 0.204, 0.4872, 0.9595], ["O", "4a", 0.0043, 0.3424, 0.184], ["O", "4a", 0.0693, 0.7541, 0.3785], ["O", "4a", 0.071, 0.1987, 0.5487], ["O", "4a", 0.1253, 0.343, 0.8424], ["O", "4a", 0.1453, 0.667, 0.0974], ["O", "4a", 0.1611, 0.2063, 0.2957], ["O", "4a", 0.1649, 0.7435, 0.6219], ["O", "4a", 0.2366, 0.744, 0.3697], ["O", "4a", 0.2419, 0.2069, 0.5427]], "relaxed_in": "r²SCAN", "starting_structure": "a measured one from the Crystallography Open Database"}, "ground_state": {"method": "r²SCAN", "program": "dft", "energy_above_hull_meV_per_atom": 17, "magnetic_order": "none"}, "notes_on_the_results": {"notes": ["Without the coupling, neither edge is a threefold level that lies clear of the other bands, so no split-off energy is given.", "Spins at the valence edge: the band's two branches lie within 1 meV of each other. Near Γ they have no splitting that is linear in k, or one with a coefficient under 0.05 eV Å.", "Spins at the conduction edge: the band's two branches lie within 1 meV of each other. Near Γ they have no splitting that is linear in k, or one with a coefficient under 0.05 eV Å."]}, "run_times": {"this_property": ["r²SCAN+SOC single point with band energies (60 atoms, 16 k-points, with a search for the band edges over many further k-points): 6.8 min on 16 vCPUs (AMD EPYC)."]}}